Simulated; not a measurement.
{"formula": "Bi8Te9", "space_group": "R-3m", "property": "orbital make-up of the electronic states", "method": {"name": "r²SCAN+rVV10, with Löwdin's projections of the states", "program": "our DFT code", "known_error": "In our tests on 61 crystals, our DFT code and VASP agreed within 0.05 eV on a centre and 1 point on a share nine times in ten, but another choice of orbitals often changes a share by 10 to 60% of itself, and typically moves a centre by 0.1 eV, or by 0.3 for an early metal's d and 0.7 for a metal's p."}, "notes": ["Our DFT code projects the states on free atoms' orbitals, made orthogonal by Löwdin's method, and our own script averages over energy, so counts and shares are approximate.", "A shell's centre is the mean energy of the middle 80% of its filled states, over all its element's atoms, and its marks are the means around their 10% and 90% points. Its count includes its share of the bonds, so a formally empty shell has one too.", "Energies are from the Fermi level, and states are counted down to −17 eV. A shell may have gaps between its marks, so its centre is a mean and needn't be a level. Weight in a distant band can pull a mark far out, and the centre too.", "Densities of states are of both spins, and are converged to about 5%, except beside narrow peaks and in dips. Those at the Fermi level are averaged over about 0.1 eV, so beside a steep edge they take in its tail.", "The rest of the states lies in shells that aren't named, such as most elements' outer s, or in no orbital, as between the atoms.", "These states are calculated without spin–orbit coupling, which would split Bi 6p and Te 5p."], "caution": "The crystal's structure or ground state is in some doubt; see the notes after the results.", "structure": {"cell": {"a": 4.415, "c": 105.605}, "sites": [["Bi", "6c", 0, 0, 0.1176], ["Bi", "6c", 0, 0, 0.1745], ["Bi", "6c", 0, 0, 0.3526], ["Bi", "6c", 0, 0, 0.4126], ["Te", "3a", 0, 0, 0], ["Te", "6c", 0, 0, 0.0632], ["Te", "6c", 0, 0, 0.2348], ["Te", "6c", 0, 0, 0.298], ["Te", "6c", 0, 0, 0.4672]], "relaxed_in": "r²SCAN+rVV10", "starting_structure": "a calculated one from the Materials Project"}, "values": {"filled_shells": {"Bi 6s": {"electrons_per_atom": 1.9, "centre_eV": -11.28, "lower_mark_eV": -13.3, "upper_mark_eV": -5.7}, "Bi 6p": {"electrons_per_atom": 2.7, "centre_eV": null, "lower_mark_eV": null, "upper_mark_eV": -1.4}, "Te 5s": {"electrons_per_atom": 1.9, "centre_eV": -11.41, "lower_mark_eV": -13.2, "upper_mark_eV": -8.2}, "Te 5p": {"electrons_per_atom": 4.3, "centre_eV": -2.94, "lower_mark_eV": -5.6, "upper_mark_eV": -1.3}}, "states_at_the_fermi_level_per_eV_per_atom": 0.014, "mean_states_per_eV_per_atom_in_ranges_from_the_fermi_level": {"−1.5 to 0 eV": 0.36, "−0.3 to 0 eV": 0.043, "0 to 0.3 eV": 0.022, "0 to 1.5 eV": 0.58}, "shares_at_the_fermi_level_percent": {"Bi 6p": 72, "Te 5p": 13, "Te 5s": 9, "Bi 6s": 4, "the rest": 2}, "states_at_the_fermi_level_per_eV_per_atom_of_its_element": {"Bi 6s": 0.001, "Bi 6p": 0.021, "Te 5s": 0.002, "Te 5p": 0.003}}, "ground_state": {"method": "r²SCAN+rVV10", "program": "our DFT code", "energy_above_hull_meV_per_atom": 1, "magnetic_order": "none"}, "notes_on_the_results": {"notes": ["Part of Bi 6p lies far down, among the s bands, which pull its lower mark down to −8.9 eV, and can pull its centre too, which comes out at −3.68 eV, so neither is given as a value.", "Within 1.5 eV of the Fermi level the density of states, per eV and atom and averaged over about 0.1 eV, is highest (1.08) at +1.05 eV. Within 1.5 eV of the Fermi level it is lowest (0.014) at +0.10 eV.", "The remaining notes are on the crystal's structure and ground state.", "The ground state's bands, in r²SCAN+rVV10, touch or overlap only slightly, and that functional can close a real gap.", "Spin–orbit coupling takes the ground state's density of states at the Fermi level from 0.01 to 0.07 per eV per atom."]}, "run_times": {"this_property": ["Our DFT code, r²SCAN+rVV10 single point with density of states (17 atoms, 8×8×8 k-mesh, 17×17×17 k-mesh for the density of states): 4.5 min on 16 vCPUs (AMD EPYC)."]}}